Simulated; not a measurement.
{"formula": "Cs3BP2", "space_group": "C2/c", "property": "band gap", "method": {"name": "HSE06, without phonons or spin–orbit coupling, but for the values that name the coupling", "program": "dft", "known_error": "In our tests on 150 semiconductors to which it gave 1 to 4 eV, HSE06 missed the measured gap by 0.3 eV on average, and was up to about 1 eV too narrow in ionic ones."}, "notes": ["HSE06's band edges were sought on its k-mesh, at points where the ground state's bands lie at or near their edges, and where its own levels pointed to a narrower gap. So a place that symmetry doesn't fix is usually taken from those bands, and is only rough.", "Coordinates of k are in the reciprocal axes of the conventional cell."], "structure": {"cell": {"a": 9.76, "b": 9.581, "c": 9.824, "beta": 109.77}, "sites": [["Cs", "4e", 0, 0.1593, 0.25], ["Cs", "8f", 0.2032, 0.4495, 0.9823], ["B", "4e", 0, 0.788, 0.25], ["P", "8f", 0.1188, 0.2142, 0.6481]], "relaxed_in": "r²SCAN+rVV10", "starting_structure": "a measured one from the Crystallography Open Database"}, "values": {"band_gap_eV": 2.5, "gap_type": "indirect", "valence_top_at": "near k = (0.49, 0.05, −0.57)", "conduction_bottom_at": "near k = (0.65, 0, −0.37)", "least_direct_gap_eV": 2.56, "least_direct_gap_at": "near k = (0.61, 0.09, −0.38)", "band_gap_with_spin_orbit_eV": 2.5}, "ground_state": {"method": "r²SCAN+rVV10", "program": "dft", "energy_above_hull_meV_per_atom": 0, "band_gap_eV": 2.06, "magnetic_order": "none"}, "notes_on_the_results": {"notes": ["At their nearest, the two edges' k-points lie 0.20 Å⁻¹ apart.", "Spin–orbit coupling doesn't change the gap in r²SCAN on this structure, and so is taken not to change HSE06's."]}, "run_times": {"this_property": ["HSE06 single point with band energies (12 atoms, 30 k-points, bands at 8 k-points): 27 s on 16 vCPUs (AMD EPYC).", "r²SCAN single point, 2 runs (12 atoms): 7 s (24 k-points) and 17 s (96 k-points) on 4 vCPUs (AMD EPYC).", "r²SCAN single point with band energies, 2 runs (12 atoms, 24 k-points): 7 s (bands at 79 k-points) and 7 s (bands at 45 k-points) on 16 vCPUs (AMD EPYC).", "r²SCAN single point with band energies (12 atoms, 24 k-points, bands at 35 k-points): 17 s on 4 vCPUs (AMD EPYC).", "r²SCAN+SOC single point with band energies (12 atoms, 24 k-points, with a search for the band edges over many further k-points): 13 s on 16 vCPUs (AMD EPYC).", "Together these used 17 vCPU-minutes.", "Of these, the runs added for a study of the band edges with spin–orbit coupling (methods run: r²SCAN, r²SCAN+SOC) used 9.9 vCPU-minutes.", "A calculation may also rest on runs that weren't added for it."]}}